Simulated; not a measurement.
{"formula": "MgCdTeSe", "space_group": "Cc", "property": "refractive index and optical absorption", "method": {"name": "r²SCAN+rVV10 by independent particles, moved to HSE06's gap, without excitons, local fields, phonons or spin–orbit coupling", "program": "dft", "known_error": "In our tests on 54 crystals with direct gaps over 1.2 eV, it missed the refractive index measured below the gap by 3% on average, while Abbe numbers were about a quarter too high, and absorption near the edge was often only half the measured."}, "notes": ["If p, d or f levels of Te form a band edge, spin–orbit coupling mixes them, which can shrink the spread between polarisations.", "The onsets share the error of HSE06's gap. In our tests on 150 semiconductors to which it gave 1 to 4 eV, HSE06 missed the measured gap by 0.3 eV on average, and was up to about 1 eV too narrow in ionic ones.", "The remaining notes are on the crystal's structure and ground state.", "The gap in r²SCAN+rVV10 is typically 20 to 30% too narrow, by our tests.", "With spin–orbit coupling a gap in r²SCAN+rVV10 is usually too narrow, so it needn't be nearer the real one than the gap without."], "caution": "Some of these results are doubtful; see the notes after them.", "structure": {"cell": {"a": 8.828, "b": 8.826, "c": 7.632, "beta": 125.17}, "sites": [["Mg", "4a", 0, 0.1096, 0], ["Cd", "4a", 0.0245, 0.3659, 0.4991], ["Te", "4a", 0.3841, 0.1302, 0.2493], ["Se", "4a", 0.3933, 0.3793, 0.7497]], "relaxed_in": "r²SCAN+rVV10", "starting_structure": "a calculated one from the Open Quantum Materials Database"}, "values": {"refractive_index_at_long_wavelengths": 2.38, "electronic_permittivity": 5.66, "refractive_index_at_589_nm": 2.58, "refractive_index_at_589_nm_by_polarisation": {"at 11° from c": 2.57, "along b": 2.58, "at 47° from a": 2.58}, "birefringence_at_long_wavelengths": 0.009, "birefringence_at_589_nm": 0.014, "abbe_number": null, "onset_of_direct_absorption_at_1_per_μm_eV": 2.46, "onset_above_band_gap_eV": 0.12, "onset_of_direct_absorption_at_10_per_μm_eV": 3.49, "direct_absorption_at_589_nm_per_μm": 0, "efficiency_of_an_ideal_solar_cell_0.5_μm_thick_by_direct_absorption_percent": 13.2}, "ground_state": {"method": "r²SCAN+rVV10", "program": "dft", "energy_above_hull_meV_per_atom": 74, "magnetic_order": "none"}, "notes_on_the_results": {"notes": ["Every transition is moved up by 0.38 eV, which makes the least direct gap 2.34 eV, as in HSE06. That is also its band gap.", "The transition across r²SCAN+rVV10's least direct gap, at Γ, is allowed: its Kane energy 2|p|²/m is 3.57 eV, as a mean over polarisations. Another strong transition lies only 0.14 eV higher, and isn't counted.", "Some polarisation reaches 1 per μm at 2.37 eV, and at 2.52 eV all of them do, a spread of 0.15 eV. The first polarisation lies at 61° from c and the last at 26° from a, 89° apart.", "Up to 9 eV, the mean ε₂, smoothed, has peaks of 9.8 at 5.6 eV and 8.5 at 7.3 eV.", "The mean index rises by 0.2277 from 656 to 486 nm, for an Abbe number of 6.9, which doesn't count, since the crystal absorbs at or near those wavelengths.", "Sunlight (AM1.5G) offers 8.3 mA/cm² above the band gap of 2.34 eV, of which a film 500 nm thick on a mirror, with no reflection at its front, absorbs 7.0. With only the radiative loss of a perfect absorber with that gap, a film's efficiency would be 13.2%.", "Spin–orbit coupling, which is left out, narrows the least direct gap by 0.18 eV, and may move the onsets by as much."]}, "run_times": {"this_property": ["HSE06 single point with band energies (8 atoms, 45 k-points, bands at 4 k-points): 66 s on 16 vCPUs (AMD EPYC).", "r²SCAN+rVV10 single point with independent-particle optics, 2 runs (8 atoms, 75 k-points): 33 s (1 k-point for the optics, 16 empty bands) and 12 min (43 empty bands) on 4 vCPUs (AMD EPYC).", "Together these used 68 vCPU-minutes."]}}